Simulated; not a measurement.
{"formula": "Be2Si2As3P", "space_group": "C2", "property": "point defect", "of": {"defect": "O on As's site", "site": ["As", "2a", 0, 0.2419, 0]}, "method": {"name": "HSE06 supercell at one k-point, with the atoms held where r²SCAN left them after a search in PBEsol, and corrected for its size", "program": "VASP 6.6.1, with our DFT code for the band gap and the permittivities, and pydefect 0.10.1 for the correction", "known_error": "Twenty donors' levels were 0.13 eV from measured ones on average, but the eight deeper than 0.1 eV were 0.3 off and the worst 1.2."}, "notes": ["Only the nearest neighbours are listed, so longer bonds may be left out.", "The remaining notes are on the crystal's structure and ground state.", "The gap in r²SCAN is typically 20 to 30% too narrow, by our tests."], "values": {"host_band_gap_eV": 1.6, "stable_charges": [1, -1], "transition_levels": [{"charges": "+1/-1", "above_valence_band_eV": 1.18, "below_conduction_band_eV": 0.42}]}, "structure": {"cell": {"a": 11.766, "b": 5.283, "c": 5.275, "beta": 116.52}, "sites": [["Be", "4c", 0.1219, 0, 0.8638], ["Si", "4c", 0.1232, 0.5138, 0.379], ["As", "2a", 0, 0.2419, 0], ["As", "4c", 0.25, 0.2577, 0.7682], ["P", "2b", 0, 0.7697, 0.5]], "relaxed_in": "r²SCAN", "starting_structure": "a calculated one from the Open Quantum Materials Database"}, "ground_state": {"method": "r²SCAN", "program": "our DFT code", "energy_above_hull_meV_per_atom": 4, "magnetic_order": "none"}, "notes_on_the_results": {"notes": ["Charges from +1 to −3 were calculated, in a supercell of 48 atoms whose images lie 9.9 Å apart. There, at one mean-value k-point, away from Γ, VASP relaxed 20 defect structures with PBEsol, and then, with r²SCAN, the best at each charge that the defect held. A relaxation stops, often at its first step in the second functional, once it is predicted to gain under 4 meV more in the first or 8 meV in the second, and that gain is counted. One that runs out of steps may have up to 50 meV left. The size correction (after Kumagai and Oba) uses a static permittivity of 10.3 to 10.7 by axis. Of two sites it is on the one that is lowest at a charge of +1, by 0.08 eV in PBEsol. Its other charges were started only there, and on another site its levels may differ.", "VASP then ran HSE06 on three of the defect's structures and on the perfect cell, with the atoms held. Those are the states that were stable in r²SCAN or might become so, and the hybrid hasn't tested any other charge. The valence-band top is the perfect cell's highest level, moved by r²SCAN's step from its k-point to the true top, and the gap of 1.6 eV is HSE06's by our DFT code.", "As the Fermi level rises through the gap, the defect's charge goes from +1 to −1. (+1/−1) lies 1.18 eV above the valence-band top and 0.42 eV below the conduction-band bottom. It takes more than one electron at once (negative U), and there the charge 0 lies 0.37 eV higher by a hydrogen-like estimate.", "Counting from the valence-band top, the study from r²SCAN's energies, in the same gap, has (+1/−1) at 1.09 eV.", "At a charge of +1, it has 2 Si at 1.70 Å, where As had 2 Be at 2.26 Å and 2 Si at 2.36 Å (of which 2 Be are now 3.19 to 3.28 Å away), and lies 0.9 Å off the site. At a charge of −1, it has 2 Be at 1.64 Å and 1 Si at 1.80 Å, where As had 2 Be at 2.26 Å and 2 Si at 2.36 Å (of which 1 Si is now 2.89 Å away), and lies 0.7 Å off the site, and one Si atom has moved 0.8 Å towards the defect's site."]}, "run_times": {"this_property": ["Our DFT code, r²SCAN single point (8 atoms, 60 k-points): 9 s on 4 vCPUs (AMD EPYC).", "Our DFT code, HSE06 single point with band energies, 2 runs (8 atoms, 5×5×5 k-mesh, bands at 1 k-point): 63 to 67 s each on 16 vCPUs (AMD EPYC).", "Our DFT code, r²SCAN single point with band energies (8 atoms, 128 k-points, bands at 4 k-points): 13 s on 4 vCPUs (AMD EPYC).", "Our DFT code, r²SCAN DFPT Γ-point phonons, permittivity and Born charges with their ground state (8 atoms, 147 k-points, 9×9×9 k-mesh for the density and further k-points of its own for the field's response): 96 s on 16 vCPUs (AMD EPYC).", "pydefect, finite-size charge corrections, 23 runs: 2 to 4 s each on 4 vCPUs, summing to 54 s.", "Its runs, timed or not, include those on the perfect crystal, and the semilocal search for the defect's structures."]}}